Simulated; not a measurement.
{"formula": "Zr6AlO", "space_group": "R-3", "property": "plasma frequency and Fermi velocity", "method": {"name": "r²SCAN", "program": "The DFT code and BoltzTraP2 26.3.1", "known_error": "In our tests on 28 metals, its plasma frequencies missed the measured ones by 13% in the median and were mostly too high, most of all in the magnets Fe and FeSn, at 1.7 and 2.6 times the measured."}, "notes": ["BoltzTraP2 interpolated the bands from 742 irreducible k-points. The sums over the Fermi surface are at 300 K, without spin–orbit coupling. The plasma frequency is Drude's, unscreened. All electrons are taken to have one mean free path λ, which isn't calculated. Correlations that make electrons heavier are left out."], "values": {"plasma_frequency_eV": 2.47, "rms_fermi_velocity_1e5_m_per_s": 2.26, "resistivity_times_mean_free_path_1e-16_ohm_m2": 19.2, "lowest_plasma_frequency_eV": 2.22, "highest_plasma_frequency_eV": 2.91, "resistivity_times_mean_free_path_along_best_axis_1e-16_ohm_m2": 13.9, "resistivity_times_mean_free_path_along_worst_axis_1e-16_ohm_m2": 23.8}, "structure": {"cell": {"a": 8.475, "c": 7.646}, "sites": [["Zr", "18f", 0.0732, 0.2522, 0.6625], ["Al", "3a", 0, 0, 0], ["O", "3b", 0, 0, 0.5]], "relaxed_in": "r²SCAN", "starting_structure": "a calculated one from the Alexandria database"}, "ground_state": {"method": "r²SCAN", "program": "dft", "energy_above_hull_meV_per_atom": 89, "magnetic_order": "none"}, "notes_on_the_results": {"notes": ["The plasma frequency is 2.22 eV in the ab plane and 2.91 along c, with a root mean square of 2.47. On their own k-mesh, these sums have 0.91 states per eV and atom at the Fermi level.", "The resistivity times λ is 23.8 × 10⁻¹⁶ Ω m² in the ab plane and 13.9 along c, with a harmonic mean of 19.2."]}, "run_times": {"this_property": ["r²SCAN single point with band energies (8 atoms, 7×7×7 k-mesh, bands at 96 k-points): 15 s on 4 vCPUs (AMD EPYC).", "r²SCAN single point with band energies, 4 runs (8 atoms, 7×7×7 k-mesh): from 7 s (bands at 222 k-points) to 16 s (bands at 742 k-points) on 16 vCPUs (AMD EPYC), summing to 45 s.", "BoltzTraP2, band interpolation and Boltzmann transport, 3 runs (8 atoms, 6 bands): from 3 s (96 irreducible k-points) to 4 s (742 irreducible k-points) on 4 vCPUs (Intel Xeon), summing to 10 s.", "Together these used 14 vCPU-minutes."]}}